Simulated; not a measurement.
{"formula": "Na5WO4N", "space_group": "Cmc2_1", "property": "surface energy and band edges", "of": {"face": "(1 1 1)", "terminations": ["Na, with N at 0.11 Å and O at 0.30 Å beneath it as cut", "2 Na, with Na at 0.44 Å beneath it as cut"]}, "method": {"name": "r²SCAN on a slab", "program": "dft"}, "notes": ["The cut breaks 15.1 Na–O (2.26 to 2.52 Å) and 6.0 Na–N (2.38 to 2.95 Å) bonds per nm², for the two new faces together.", "The slab's two sides differ, so its energy and stress are their means, and any pair of numbers is in the order of the terminations.", "The slab is bare and stoichiometric. A learned potential (PET-OMat) chose its cut.", "The values leave out spin–orbit coupling.", "The remaining notes are on the crystal's structure and ground state.", "In a wide-gap oxide of Ti, V, Nb, Ta, Mo or W, the gap in r²SCAN is typically 0 to 15% below the measured edge of absorption, by our tests."], "caution": "Some of these results are doubtful; see the notes after them.", "structure": {"cell": {"a": 9.808, "b": 5.758, "c": 10.557}, "sites": [["Na", "4a", 0, 0.0878, 0], ["Na", "8b", 0.1848, 0.1511, 0.2308], ["Na", "8b", 0.1919, 0.4816, 0.4799], ["W", "4a", 0, 0.2906, 0.7156], ["O", "8b", 0.1354, 0.2221, 0.8459], ["O", "8b", 0.1366, 0.1691, 0.6012], ["N", "4a", 0, 0.4057, 0.1859]], "relaxed_in": "r²SCAN", "starting_structure": "a calculated one from the Materials Project", "slab": {"atoms": 110, "thickness_A": 22.5, "surface_cell": {"a": 5.69, "b": 11.99, "gamma": 76.6}}}, "values": {"mean_surface_energy_J_per_m2": null, "ionisation_energy_eV": null, "electron_affinity_eV": null}, "ground_state": {"method": "r²SCAN", "program": "dft", "energy_above_hull_meV_per_atom": 0, "magnetic_order": "none"}, "notes_on_the_results": {"notes": ["Those differ slightly, which adds to the error of any difference between the runs, and can by itself fail a check.", "As cut, the slab has an electric field inside, from a polar cut or from charge that passes between its sides, and it wasn't relaxed. Another termination of this face needn't have one. Such a field tilts a slab's levels, and makes its energy depend on its thickness. So its figures are unreliable, and none is given as a value."], "on_the_method": {"known_error": "None applies, since it gives no value."}}, "run_times": {"this_property": ["The learned potential PET-OMat, first guess at the structure, which DFT may not use (22 atoms): 8 s on 4 vCPUs (Intel Xeon).", "The learned potential PET-OMat, screening and relaxations of candidate slabs, 4 runs (at most 128 atoms): from 99 s (1 face) to 9.1 min (13 faces) on 16 vCPUs, summing to 16 min.", "r²SCAN relaxation in a fixed cell, 6 runs (6 k-points, cell with vacuum): from 34 s (66 atoms, 6 steps) to 74 s (110 atoms, 5 steps) on 16 vCPUs, summing to 5.0 min.", "r²SCAN single point, 15 runs: from 16 s (66 atoms, 6 k-points, cell with vacuum) to 8.6 min (110 atoms, 50 k-points, cell with vacuum) on 16 vCPUs, summing to 27 min.", "r²SCAN single point, 4 runs (22 atoms): from 10 s to 22 s (both of those: 48 k-points) on 4 vCPUs (AMD EPYC), summing to 67 s.", "r²SCAN single point with band energies, 3 runs (110 atoms, 8 k-points, bands at 18 k-points, cell with vacuum): 1.8 to 2.0 min each on 16 vCPUs (AMD EPYC), summing to 5.6 min.", "r²SCAN single point with band energies, 2 runs (22 atoms, bands at 1 k-point): 9 s (24 k-points) and 12 s (32 k-points) on 4 vCPUs (AMD EPYC).", "HSE06 single point with band energies (22 atoms, 24 k-points, bands at 2 k-points): 25 s on 16 vCPUs (AMD EPYC).", "HSE06 single point, 3 runs (66 atoms, 6 k-points, cell with vacuum): 1.8 to 2.1 min each on 16 vCPUs (AMD EPYC), summing to 5.9 min.", "r²SCAN single point, 2 runs (44 atoms, cell with vacuum): 55 s (16 k-points) and 3.6 min (100 k-points) on 16 vCPUs (AMD EPYC).", "Together these used 17 vCPU-hours.", "These runs were for 6 cuts of its faces together."]}}